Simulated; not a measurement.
{"formula": "LiTlBi2O6", "space_group": "R3", "property": "electric field gradients and quadrupole couplings", "method": {"name": "r²SCAN", "program": "dft", "known_error": "In our tests on 74 crystals, 83 quadrupole couplings of various elements lay typically 10% from the measured ones, and within 25% four times in five, though small ones can be far off."}, "notes": ["The gradients are for atoms at rest. Vzz is the tensor's principal value of largest size. A coupling is the size of eQVzz/h, for the isotope's tabulated quadrupole moment Q (Stone, IAEA, INDC(NDS)-0833, 2021, and for Bi arXiv:2503.19488). A site's number counts its element's sites in the structure's order. The gradients are calculated with harder PAW data than usual, which can change the gradients at elements other than Bi by about a tenth.", "Spin–orbit coupling is left out, which can move the gradients at and beside Tl and Bi. In our tests it moved some heavy elements' by next to nothing, and Bi's in Bi₂Se₃ by over half.", "The remaining notes are on the crystal's structure and ground state.", "The gap in r²SCAN is typically 20 to 30% too narrow, by our tests."], "caution": "Some of these results are doubtful; see the notes after them.", "structure": {"cell": {"a": 5.645, "c": 15.114}, "sites": [["Li", "3a", 0, 0, 0], ["Tl", "3a", 0, 0, 0.4999], ["Bi", "3a", 0, 0, 0.2253], ["Bi", "3a", 0, 0, 0.7114], ["O", "9b", 0.0141, 0.296, 0.6197], ["O", "9b", 0.0321, 0.6917, 0.7806]], "relaxed_in": "r²SCAN", "starting_structure": "a calculated one from the Alexandria database"}, "values": {"sites": {"Li": {"Vzz_1e21_V_per_m2": 0.103, "asymmetry": 0.0, "isotope": "7Li", "quadrupole_coupling_size_MHz": 0.1, "highest_NQR_line_MHz": 0.05}, "Tl": {"Vzz_1e21_V_per_m2": 15.8, "asymmetry": 0.0}, "Bi1": {"Vzz_1e21_V_per_m2": 10.3, "asymmetry": 0.0, "Vzz_axis": "along c", "isotope": "209Bi", "quadrupole_coupling_size_MHz": 105, "highest_NQR_line_MHz": 17.5}, "Bi2": {"Vzz_1e21_V_per_m2": 0.096, "asymmetry": 0.0, "Vzz_axis": "along c", "isotope": "209Bi", "quadrupole_coupling_size_MHz": 0.978, "highest_NQR_line_MHz": 0.163}, "O1": {"Vzz_1e21_V_per_m2": 7.41, "asymmetry": 0.49, "isotope": "17O", "quadrupole_coupling_size_MHz": 4.58, "highest_NQR_line_MHz": 1.32}, "O2": {"Vzz_1e21_V_per_m2": -10.5, "asymmetry": 0.91, "isotope": "17O", "quadrupole_coupling_size_MHz": 6.52, "highest_NQR_line_MHz": 1.75}}}, "ground_state": {"method": "r²SCAN", "program": "dft", "energy_above_hull_meV_per_atom": 62, "magnetic_order": "none"}, "notes_on_the_results": {"notes": ["By Löwdin's projections, Bi1's p orbital along the axis of Vzz holds 0.52 electrons, and the two across it 0.52 each on average; Bi2's p orbital along the axis of Vzz holds 0.56 electrons, and the two across it 0.56 each on average. These counts move charge from anions to cations, so they compare only between sites with like neighbours, and to about 0.03 electron. In our tests an imbalance of under 0.2 electron followed the gradient poorly.", "Where the asymmetry is near 1, Vzz's sign and axis say little."]}, "run_times": {"this_property": ["r²SCAN single point with electric field gradients (10 atoms, 320 k-points, 800 eV cutoff): 45 s on 4 vCPUs (Intel Xeon).", "r²SCAN single point (10 atoms, 320 k-points): 30 s on 4 vCPUs (Intel Xeon).", "Together these used 5.0 vCPU-minutes."]}}